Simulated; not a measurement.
{"formula": "KNa4CuO2Te", "space_group": "P4/mmm", "property": "orbital make-up of the electronic states", "method": {"name": "r²SCAN, with Löwdin's projections of the states", "program": "our DFT code", "known_error": "In our tests on 61 crystals, our DFT code and VASP agreed within 0.05 eV on a centre and 1 point on a share nine times in ten, but another choice of orbitals often changes a share by 10 to 60% of itself, and typically moves a centre by 0.1 eV, or by 0.3 for an early metal's d and 0.7 for a metal's p."}, "notes": ["Our DFT code projects the states on free atoms' orbitals, made orthogonal by Löwdin's method, and our own script averages over energy, so counts and shares are approximate.", "A shell's centre is the mean energy of the middle 80% of its filled states, over all its element's atoms, and its marks are the means around their 10% and 90% points. Its count includes its share of the bonds, so a formally empty shell has one too.", "What a shell has below the lowest energy that is counted, as in the 2s bands of N, O and F, is left out, so its count can be short.", "Energies are from the valence-band top, and states are counted down to −12 eV, or −17 for K 3p and Te 5s. A shell may have gaps between its marks, so its centre is a mean and needn't be a level. Weight in a distant band can pull a mark far out, and the centre too.", "The shares of the highest filled and the lowest empty state are means over any states that are degenerate with them. Those within 0.3 eV can differ, since a flatter band nearby can outweigh that state.", "These states are calculated without spin–orbit coupling, which would split Te 5p.", "The remaining notes are on the crystal's structure and ground state.", "r²SCAN binds monovalent Cu in oxides too weakly against divalent Cu and the metal, by about 0.1 eV for each Cu atom in our test against measurement. So it makes Cu₂O unstable against CuO and Cu, though the real one is stable.", "r²SCAN puts Cu's and Ag's filled d levels too high, so such a compound's gap is typically 0.6 to 1.1 eV too narrow, and can close.", "With spin–orbit coupling a gap in r²SCAN is usually too narrow, so it needn't be nearer the real one than the gap without."], "caution": "Some of these results are doubtful; see the notes after them.", "values": {"filled_shells": {"K 3p": {"electrons_per_atom": 6.0, "centre_eV": -13.18, "lower_mark_eV": -13.3, "upper_mark_eV": -13.0}, "Cu 3d": {"electrons_per_atom": 9.5, "centre_eV": -1.67, "lower_mark_eV": -3.6, "upper_mark_eV": -0.2}, "O 2p": {"electrons_per_atom": 5.3, "centre_eV": -2.43, "lower_mark_eV": -3.9, "upper_mark_eV": -0.2}, "Te 5s": {"electrons_per_atom": 1.8, "centre_eV": -9.64, "lower_mark_eV": -9.8, "upper_mark_eV": -9.6}, "Te 5p": {"electrons_per_atom": 5.3, "centre_eV": -1.21, "lower_mark_eV": -1.8, "upper_mark_eV": -0.6}}, "shares_within_0.3_eV_of_the_valence_band_top_percent": {"Cu 3d": 48, "O 2p": 43, "Te 5p": 5, "the rest": 4}, "shares_within_0.3_eV_of_the_conduction_band_bottom_percent": {"O 2p": 15, "Cu 3d": 11, "Te 5s": 3, "Te 5p": 2, "the rest": 69}, "shares_of_the_highest_filled_state_percent": {"O 2p": 38, "Cu 3d": 33, "Te 5p": 27, "the rest": 2}, "shares_of_the_lowest_empty_state_percent": {"Cu 3d": 23, "O 2p": 10, "Te 5s": 6, "the rest": 61}}, "structure": {"cell": {"a": 4.772, "c": 8.792}, "sites": [["K", "1a", 0, 0, 0], ["Na", "4i", 0, 0.5, 0.2638], ["Cu", "1b", 0, 0, 0.5], ["O", "2g", 0, 0, 0.2977], ["Te", "1c", 0.5, 0.5, 0]], "relaxed_in": "r²SCAN", "starting_structure": "a calculated one from the Open Quantum Materials Database"}, "ground_state": {"method": "r²SCAN", "program": "our DFT code", "energy_above_hull_meV_per_atom": 29, "magnetic_order": "none"}, "notes_on_the_results": {"notes": ["The highest energy at which K 3p holds most of the states is −12.99 eV, and the next band begins 3.10 eV above that.", "The rest of the states lies in shells that aren't named, such as most elements' outer s, or in no orbital, as between the atoms. At the conduction-band bottom it is so large that the named shells are a poor description. Most metals' empty p shells aren't projected on, so their neighbours' counts and shares take in part of that weight."]}, "run_times": {"this_property": ["Our DFT code, r²SCAN single point with density of states (9 atoms, 108 k-points, 1,008-point k-mesh for the density of states): 12 s on 16 vCPUs (Intel Xeon)."]}}